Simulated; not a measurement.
{"title": "Surface group's replacement, on hydroxylated bixbyite In₂O₃(111), with 3.4 bridging OH per nm²: EtOH replaces a surface OH with OEt, releasing H₂O", "sort": "surface group's replacement", "process": "Steps of this sort occur in a surface's treatment before or during atomic layer deposition. These molecules and this surface are one of many combinations that were calculated for comparison, and need not be a working process.", "equation": "OH* + EtOH → OEt* + H₂O", "notation": "A star marks what is bound to the surface.", "surface": "hydroxylated bixbyite In₂O₃(111), with 3.4 bridging OH per nm²", "molecules": ["EtOH, ethanol", "H₂O, water"], "series": [{"series": "on several surfaces: EtOH replaces a surface OH with OEt, releasing H₂O", "what_changes": "the surface", "here": "hydroxylated bixbyite In₂O₃(111), with 3.4 bridging OH per nm²"}, {"series": "on hydroxylated bixbyite In₂O₃(111), with 3.4 bridging OH per nm²: HY replaces a surface OH with Y, releasing H₂O", "what_changes": "the molecule HY", "here": "EtOH"}], "method": {"slab": "The slab was cut from the bulk crystal, with 3 trilayers, of which the lowest is held. Water was split on it, at places that were sought with the learned potential PET-MAD and ranked in r²SCAN+rVV10. Its back has the same ending, which is held too. The cell has r²SCAN+rVV10's own lattice constants. For this record DFT relaxed all but the 49 held atoms of the slab's 138 (In₄₈H₁₂O₇₈), in a periodic cell of 14.32 by 14.32 Å at 120° (1.78 nm²) that is 27.5 Å high.", "dft": "Plane-wave PAW DFT in our DFT code, with a cutoff of 540 eV (around which the plane waves fade out), the Γ point alone, Gaussian smearing of 0.01 eV and a dipole correction. Each gas is one molecule in a box, at the same cutoff. Structures were converged on r²SCAN+rVV10's own forces, to 0.03 eV/Å unless a doubt says otherwise, by our optimiser, in which a learned potential only chooses the next point. Each energy is then a single point with a search for lower electronic states, magnetic ones included. The values in HSE06-D3(BJ), rev-vdW-DF2, RPBE and ωB97M-V are such single points on r²SCAN+rVV10's structures, and not those methods' own minima or saddles. RPBE has no dispersion term, so can put a state that dispersion binds, as it does a large adsorbed molecule, far too high.", "search": "Paths were searched with the potential PET-MAD (PET-MAD-S 1.6, learned from r²SCAN without spin), with D3(BJ) added. From 4 choices of reacting atoms it relaxed 220 poses with the bonds half made, tried to climb from 32 of them to saddles, and drove the bonds from 20 other starts, and found 7 paths, repeats included. The choices were of these sorts: in place of an OH bonded to two In, with the molecule's hydrogen going straight to the OH; in place of an OH bonded to two In, with the molecule's proton passed on by an OH bonded to three In. A second learned potential made 164 further searches for saddles and relaxed 200 poses of the adsorbed gas. 7 of the lowest paths were then tried in DFT. The record gives one that runs downhill from the gas if there is one, and otherwise the lowest, preferring those without side reactions. Each saddle has a negative curvature in DFT, and was followed down on both sides. A lower path, or another reaction altogether, may exist. Any barrier between the gas and the path's start wasn't searched for in DFT.", "zero_point_terms": "They are harmonic, from the vibrations of 19 atoms at and around the reacting bonds, with all the others held. Each is for r²SCAN+rVV10's own states, and needn't suit a method whose value is between others. None is given for a value whose free molecule isn't wholly among those atoms.", "warnings": "The optimiser's points go through the program's interface for dynamics, which can warn of a trajectory's energy whenever the search jumps to an unrelated structure. A real change of electronic state at a given structure shows against its single point, and is then listed as a doubt."}, "known_errors": ["This sort of step hasn't been checked against measurements. Where 17 of our saddles' energies from the gas were set against experiments, mostly for small molecules on silicon and metals, r²SCAN+rVV10 was off by 0.38 eV on average (70% of their mean size), and too low in 16. On the same structures the error was 0.30 eV (55%) in rev-vdW-DF2, 0.28 eV (51%) in RPBE.", "In 97 random steps of this kind, searched with one potential, a second search with twice the tries found a path more than 0.1 eV lower, or one with no barrier, in 16, where barriers averaged 0.9 eV. Three slower ones hadn't ended, and neither search can find a mechanism that wasn't among its routes.", "On our structures, mostly of non-metals, VASP's single points repeated 133 of r²SCAN+rVV10's barriers to 0.008 eV on average (1% of their mean size), and 159 reaction energies to 0.012 eV (1%). A finer k-mesh moved such values by under 0.01 eV on average (under 1%), and by 0.17 eV at most.", "Energies are electronic ones, extrapolated to no smearing, with no zero-point, thermal or entropy terms and no spin–orbit coupling. They hold for this slab and coverage, and the slab's size wasn't varied for this case."], "doubts": ["Some of these results are doubtful; see the notes after them."], "reacting_bonds": {"site_and_mechanism": "in place of an OH bonded to two In, with the molecule's hydrogen going straight to the OH", "bonds_to_form": ["H147–O130", "In109–O141"], "bonds_to_break": ["O141–H147"], "bonds_free_to_break_or_stay": ["In109–O130", "In115–O130"]}, "outcome": "Two saddles were found on the path. The path's largest rise is from the adsorbed complex to the products apart.", "values": [{"quantity": "barrier", "definition": "The energy of saddle 2 less that of the adsorbed complex. It's the path's largest rise from a minimum to a later saddle. The path itself starts 0.26 eV above the latter, and no barrier between those two was calculated.", "eV": {"r²SCAN+rVV10": 0.48, "HSE06-D3(BJ)": 0.48, "rev-vdW-DF2": 0.47, "RPBE": 0.53, "ωB97M-V": 0.51}, "agreement": "The slab's 4 methods with dispersion span 0.04 eV, or 8% of r²SCAN+rVV10's value.", "zero_point_term_to_add_eV": {"r²SCAN+rVV10": -0.01}}, {"quantity": "saddle's energy from the gas", "definition": "The energy of saddle 2 less that of the reactants apart. It's negative where the saddle lies below the gas's level.", "eV": {"r²SCAN+rVV10": -0.82, "HSE06-D3(BJ)": -0.78, "rev-vdW-DF2": -0.63, "RPBE": 0.17, "ωB97M-V": -0.73}, "agreement": "The slab's 4 methods with dispersion agree on the sign, and span 0.19 eV, or 23% of r²SCAN+rVV10's value. RPBE, without dispersion, has the opposite sign to r²SCAN+rVV10."}, {"quantity": "reverse barrier, out of an earlier well", "definition": "The energy of saddle 1 less that of intermediate 1. It's the largest such rise on the way back from the path's end. In rev-vdW-DF2 and RPBE, another of the path's saddles or minima gives a larger value, which is the one given. Intermediate 1 comes before the step's own change is complete, and from the path's end back to it the largest rise is only 0.16 eV in r²SCAN+rVV10.", "eV": {"r²SCAN+rVV10": 0.25, "HSE06-D3(BJ)": 0.29, "rev-vdW-DF2": 0.24, "RPBE": 0.36, "ωB97M-V": 0.27}, "agreement": "The slab's 4 methods with dispersion span 0.05 eV, or 20% of r²SCAN+rVV10's value.", "zero_point_term_to_add_eV": {"r²SCAN+rVV10": 0.0}}, {"quantity": "largest rise", "definition": "Each method's own largest rise from one state to a later one, between the reactants and the products, among the states that it calculated. In r²SCAN+rVV10 it's from the adsorbed complex to the products apart.", "eV": {"r²SCAN+rVV10": 1.14, "HSE06-D3(BJ)": 1.07, "rev-vdW-DF2": 0.99, "RPBE": 0.58, "ωB97M-V": 1.09}, "agreement": "The slab's 4 methods with dispersion span 0.15 eV, or 13% of r²SCAN+rVV10's value.", "zero_point_term_to_add_eV": {"r²SCAN+rVV10": -0.13}}, {"quantity": "adsorption energy", "definition": "The energy of the adsorbed complex less that of the reactants apart. It's negative where the gas binds, before it reacts. Only places near the reacting sites were searched.", "eV": {"r²SCAN+rVV10": -1.3, "HSE06-D3(BJ)": -1.26, "rev-vdW-DF2": -1.1, "RPBE": -0.36, "ωB97M-V": -1.24}, "agreement": "The slab's 4 methods with dispersion agree on the sign, and span 0.20 eV, or 15% of r²SCAN+rVV10's value. RPBE, without dispersion, has the same sign as r²SCAN+rVV10."}, {"quantity": "reaction energy", "definition": "The energy of the products apart less that of the reactants apart. It's negative where the step releases energy. The surface after was relaxed from this path's end, and may not be in its lowest form.", "eV": {"r²SCAN+rVV10": -0.15, "HSE06-D3(BJ)": -0.19, "rev-vdW-DF2": -0.11, "RPBE": 0.22, "ωB97M-V": -0.15}, "agreement": "The slab's 4 methods with dispersion agree on the sign, and span 0.08 eV, or 53% of r²SCAN+rVV10's value. RPBE, without dispersion, has the opposite sign to r²SCAN+rVV10."}, {"quantity": "reaction energy before anything leaves", "definition": "The energy of the path's end less that of the reactants apart.", "eV": {"r²SCAN+rVV10": -0.98, "HSE06-D3(BJ)": -0.96, "rev-vdW-DF2": -0.87, "RPBE": -0.19, "ωB97M-V": -0.91}, "agreement": "The slab's 4 methods with dispersion agree on the sign, and span 0.11 eV, or 11% of r²SCAN+rVV10's value. RPBE, without dispersion, has the same sign as r²SCAN+rVV10."}, {"quantity": "desorption energy of what leaves", "definition": "The energy of the products apart less that of the path's end. It includes the surface's relaxation afterwards, and no barrier to it was searched for.", "eV": {"r²SCAN+rVV10": 0.82, "HSE06-D3(BJ)": 0.77, "rev-vdW-DF2": 0.76, "RPBE": 0.41, "ωB97M-V": 0.76}, "agreement": "The slab's 4 methods with dispersion agree on the sign, and span 0.06 eV, or 7% of r²SCAN+rVV10's value. RPBE, without dispersion, has the same sign as r²SCAN+rVV10.", "zero_point_term_to_add_eV": {"r²SCAN+rVV10": -0.09}}], "notes": ["Where two minima follow each other on the path, the saddle between them wasn't located. They can differ in conformation or in bonding.", "A separate search over sites and conformers found no product of this equation alone that lies more than 0.05 eV below this path's.", "No rate is given, since the barrier or the vibrations that were calculated don't support one."], "states": {"about": "All of these are r²SCAN+rVV10's, unless a key names another method. An atom's number is its place in the cell, and a bonded neighbour is any atom within about 1.3 times the sum of the covalent radii, which at a saddle can be a mere contact. Energies count from the surface before the step, with any arriving gas far away. An imaginary wavenumber is from DFT's curvature along a direction that the optimiser's model gave, so its size is a lower limit. Stiff vibrations are the harmonic ones above 1300 cm⁻¹, of the atoms around the reacting bonds alone. A slab's gap and edges are those of the whole thin slab at its k-points, surface states and underside included, so they aren't the material's own. Where a molecule has no bound empty level, its LUMO is a state of its box. The dipole is the whole cell's, and is positive where its positive end is on top.", "in_order": [{"state": "the surface before the step", "is": "a minimum", "lengths_Å": {"In109–O130": 2.29, "In115–O130": 2.25}, "stiff_vibrations_per_cm": [3812, 3833], "bonded_neighbours_Å": {"In109": "O118 2.16, O95 2.17, O122 2.21, O84 2.24, O99 2.27, O130 2.29", "In115": "O95 2.09, O96 2.15, O124 2.17, O130 2.25, O92 2.28, O128 2.31", "O130": "H138 0.96, In115 2.25, In109 2.29"}, "bader_charges_e": {"In109": 1.97, "In115": 1.97, "O130": -1.25}, "gap_eV": {"r²SCAN+rVV10": 1.77, "HSE06-D3(BJ)": 2.74}, "band_edges_from_the_vacuum_eV": {"r²SCAN+rVV10": {"highest_filled": -5.77, "lowest_empty": -4.0}, "HSE06-D3(BJ)": {"highest_filled": -6.43, "lowest_empty": -3.69}}, "dipole_e_Å": 0.02}, {"state": "the arriving gas", "is": "a molecule of C₂H₆O", "lengths_Å": {"O141–H147": 0.96}, "stiff_vibrations_per_cm": [1436, 1521, 2968, 2996, 3831], "bonded_neighbours_Å": {"O141": "H147 0.96, C140 1.43", "H147": "O141 0.96"}, "bader_charges_e": {"O141": -1.11, "H147": 0.56}, "homo_lumo_gap_eV": {"r²SCAN+rVV10": 6.35, "HSE06-D3(BJ)": 6.97}}, {"state": "the adsorbed complex", "is": "a minimum off the path, the lowest that was found with the gas whole, which may lie at another site", "energy_eV": -1.3, "lengths_Å": {"O141–H147": 1.02, "O141–In104": 2.26, "H147–O130": 1.54}, "stiff_vibrations_per_cm": [1377, 1492, 1547, 2708, 3004, 3049, 3806, 3812], "bonded_neighbours_Å": {"In104": "O99 2.13, O119 2.13, O101 2.19, O80 2.24, O96 2.26, O141 2.26", "O130": "H138 0.96, In115 2.33, In109 2.39", "O141": "H147 1.02, C140 1.44, In104 2.26", "H147": "O141 1.02"}, "bader_charges_e": {"In104": 1.96, "O130": -1.25, "O141": -1.21, "H147": 0.64, "sum over the atoms from the gas": 0.0}, "gap_eV": {"r²SCAN+rVV10": 1.79, "HSE06-D3(BJ)": 2.75}, "dipole_e_Å": 0.18, "other_bonds_since_the_reactants": "In104–O141 formed"}, {"state": "the path's start", "is": "a minimum", "energy_eV": -1.04, "lengths_Å": {"H147–O130": 1.46, "In109–O141": 3.87, "O141–H147": 1.04, "In109–O130": 3.73, "In115–O130": 2.13}, "other_bonds_since_the_reactants": "In104–O141 formed"}, {"state": "saddle 1", "is": "a saddle", "energy_eV": -0.91, "lengths_Å": {"H147–O130": 1.43, "In109–O141": 2.73, "O141–H147": 1.05, "In109–O130": 4.05, "In115–O130": 2.14}, "angles_deg": {"O141–H147–O130": 167, "In109–O130–H147": 45, "In115–O130–H147": 98, "H147–O141–In109": 106, "O130–In109–O141": 36}, "imaginary_wavenumber_per_cm": 75, "stiff_vibrations_per_cm": [1372, 1494, 1545, 2214, 2984, 3020, 3702, 3813], "bonded_neighbours_Å": {"In109": "O118 2.11, O95 2.12, O84 2.16, O122 2.21, O99 2.28", "In115": "O95 2.12, O130 2.14, O96 2.15, O92 2.18, O124 2.19, O128 2.43", "O130": "H138 0.96, In115 2.14", "O141": "H147 1.05, C140 1.43, In104 2.55", "H147": "O141 1.05"}, "bader_charges_e": {"In109": 1.93, "In115": 1.95, "O130": -1.24, "O141": -1.22, "H147": 0.64}, "gap_eV": {"r²SCAN+rVV10": 1.77, "HSE06-D3(BJ)": 2.74}, "dipole_e_Å": 0.0, "other_bonds_since_the_reactants": "In104–O141 formed"}, {"state": "intermediate 1", "is": "a minimum", "energy_eV": -1.16, "lengths_Å": {"H147–O130": 1.4, "In109–O141": 2.19, "O141–H147": 1.06, "In109–O130": 3.9, "In115–O130": 2.14}, "stiff_vibrations_per_cm": [1382, 1490, 1548, 2028, 3004, 3046, 3760, 3777], "bonded_neighbours_Å": {"In109": "O118 2.12, O95 2.15, O141 2.19, O84 2.19, O122 2.20, O99 2.33", "In115": "O95 2.11, O130 2.14, O96 2.16, O92 2.19, O124 2.21, O128 2.39", "O130": "H138 0.96, In115 2.14", "O141": "H147 1.06, C140 1.43, In109 2.19", "H147": "O141 1.06"}, "bader_charges_e": {"In109": 1.98, "In115": 1.95, "O130": -1.23, "O141": -1.23, "H147": 0.65}, "gap_eV": {"r²SCAN+rVV10": 1.8, "HSE06-D3(BJ)": 2.77}, "dipole_e_Å": -0.05}, {"state": "intermediate 2", "is": "a minimum", "energy_eV": -1.14, "lengths_Å": {"H147–O130": 1.39, "In109–O141": 2.19, "O141–H147": 1.07, "In109–O130": 3.9, "In115–O130": 2.15}}, {"state": "saddle 2", "is": "a saddle", "energy_eV": -0.82, "lengths_Å": {"H147–O130": 0.99, "In109–O141": 2.19, "O141–H147": 1.77, "In109–O130": 4.49, "In115–O130": 2.45}, "angles_deg": {"O141–H147–O130": 144, "In109–O130–H147": 31, "In115–O130–H147": 83, "H147–O141–In109": 137, "O130–In109–O141": 23}, "imaginary_wavenumber_per_cm": 64, "stiff_vibrations_per_cm": [1373, 1474, 1688, 2791, 2953, 3320, 3359, 3793], "bonded_neighbours_Å": {"In109": "O118 2.15, O95 2.18, O141 2.19, O122 2.21, O84 2.23, O99 2.32", "In115": "O95 2.08, O96 2.14, O92 2.24, O124 2.25, O128 2.32, O130 2.45, O141 2.60", "O130": "H147 0.99, H138 0.99, In115 2.45", "O141": "C140 1.41, In109 2.19, In115 2.60", "H147": "O130 0.99"}, "bader_charges_e": {"In109": 1.97, "In115": 1.97, "O130": -1.25, "O141": -1.23, "H147": 0.62}, "gap_eV": {"r²SCAN+rVV10": 1.79, "HSE06-D3(BJ)": 2.77}, "dipole_e_Å": -0.15}, {"state": "the path's end", "is": "a minimum", "energy_eV": -0.98, "lengths_Å": {"H147–O130": 0.96, "In109–O141": 2.27, "O141–H147": 4.52, "In109–O130": 5.97, "In115–O130": 3.46}, "stiff_vibrations_per_cm": [1372, 1492, 1665, 2787, 2956, 3030, 3785, 3860], "bonded_neighbours_Å": {"In109": "O118 2.16, O95 2.19, O122 2.20, O84 2.24, O141 2.27, O99 2.29", "In115": "O95 2.08, O96 2.15, O124 2.21, O141 2.23, O92 2.26, O128 2.27", "O130": "H147 0.96, H138 1.00", "O141": "C140 1.41, In115 2.23, In109 2.27", "H147": "O130 0.96"}, "bader_charges_e": {"In109": 1.96, "In115": 1.97, "O130": -1.23, "O141": -1.22, "H147": 0.57}, "gap_eV": {"r²SCAN+rVV10": 1.78, "HSE06-D3(BJ)": 2.76}, "dipole_e_Å": -0.01, "other_bonds_since_the_reactants": "In115–O141 formed"}, {"state": "the surface after the step", "is": "a minimum", "lengths_Å": {"In109–O141": 2.28}, "stiff_vibrations_per_cm": [1370, 1492, 2790, 2943, 3809], "bonded_neighbours_Å": {"In109": "O118 2.16, O95 2.17, O122 2.20, O84 2.24, O141 2.28, O99 2.29", "In115": "O95 2.08, O96 2.16, O124 2.17, O141 2.23, O92 2.27, O128 2.31", "O141": "C140 1.40, In115 2.23, In109 2.28"}, "bader_charges_e": {"In109": 1.96, "In115": 1.97, "O141": -1.22}, "gap_eV": {"r²SCAN+rVV10": 1.76, "HSE06-D3(BJ)": 2.75}, "band_edges_from_the_vacuum_eV": {"r²SCAN+rVV10": {"highest_filled": -5.79, "lowest_empty": -4.03}, "HSE06-D3(BJ)": {"highest_filled": -6.48, "lowest_empty": -3.74}}, "dipole_e_Å": -0.02, "other_bonds_since_the_reactants": "In115–O141 formed"}, {"state": "the leaving gas", "is": "a molecule of H₂O", "lengths_Å": {"H147–O130": 0.96}, "stiff_vibrations_per_cm": [1641, 3809, 3913], "bonded_neighbours_Å": {"O130": "H147 0.96, H138 0.96", "H147": "O130 0.96"}, "bader_charges_e": {"O130": -1.13, "H147": 0.57}, "homo_lumo_gap_eV": {"r²SCAN+rVV10": 7.22, "HSE06-D3(BJ)": 7.97}}]}, "structures": {"about": "Positions in Å of the reacting groups and the atoms that hold them, with the vacuum along +z. The slab is periodic in its plane, so two bonded atoms may be printed a cell apart. The minima and saddles are r²SCAN+rVV10's.", "the path's start": "O84 6.85 0.07 12.06; O92 12.68 0.95 13.30; O95 9.06 0.75 13.61; O96 10.77 -1.74 13.51; O99 7.49 -2.11 13.76; In104 9.26 -3.29 14.06; In109 7.13 0.07 14.17; In115 10.94 0.19 14.46; O118 5.31 -0.79 14.79; O122 7.01 2.12 14.89; O124 10.89 2.32 14.96; O128 12.76 -1.02 15.35; O130 10.14 -0.41 16.33; H138 9.79 0.34 16.83; C139 7.18 -1.91 17.58; C140 8.06 -3.05 17.11; O141 9.04 -2.64 16.17; H142 6.61 -1.47 16.76; H143 7.79 -1.12 18.04; H144 6.47 -2.26 18.33; H145 8.56 -3.53 17.96; H146 7.45 -3.82 16.62; H147 9.44 -1.69 16.36", "saddle 1": "O84 6.86 0.07 12.10; O92 12.72 0.97 13.29; O95 9.08 0.72 13.65; O96 10.77 -1.71 13.51; O99 7.44 -2.20 13.66; In104 9.24 -3.23 14.02; In109 7.19 -0.01 14.24; In115 11.00 0.23 14.41; O118 5.33 -0.83 14.81; O122 7.02 2.09 14.90; O124 10.90 2.35 14.92; O128 12.84 -1.07 15.33; O130 10.57 -0.18 16.47; H138 10.37 0.67 16.87; C139 7.23 -1.07 17.82; C140 7.88 -2.16 17.00; O141 8.64 -1.62 15.91; H142 6.54 -0.48 17.20; H143 7.98 -0.40 18.25; H144 6.65 -1.50 18.64; H145 8.54 -2.78 17.62; H146 7.12 -2.81 16.56; H147 9.43 -1.03 16.28", "saddle 2": "O84 6.89 0.06 12.16; O92 12.65 0.95 13.32; O95 9.15 0.83 13.55; O96 10.75 -1.74 13.51; O99 7.51 -2.22 13.77; In104 9.26 -3.33 13.93; In109 7.29 0.02 14.35; In115 10.89 0.17 14.48; O118 5.35 -0.81 14.78; O122 7.03 2.14 14.88; O124 10.89 2.36 15.01; O128 12.69 -1.02 15.34; O130 10.94 0.59 16.89; H138 10.97 1.52 16.56; C139 7.39 -1.40 17.62; C140 8.60 -1.59 16.73; O141 8.79 -0.51 15.85; H142 6.49 -1.29 17.02; H143 7.50 -0.49 18.22; H144 7.27 -2.24 18.30; H145 9.51 -1.72 17.34; H146 8.47 -2.54 16.17; H147 9.99 0.34 16.83", "the path's end": "O84 6.89 0.05 12.14; O92 12.62 0.94 13.28; O95 9.14 0.88 13.48; O96 10.76 -1.76 13.50; O99 7.54 -2.20 13.84; In104 9.27 -3.35 13.94; In109 7.33 0.02 14.33; In115 10.84 0.16 14.45; O118 5.37 -0.79 14.77; O122 7.04 2.13 14.88; O124 10.91 2.28 15.08; O128 12.60 -0.92 15.40; O130 12.30 1.60 17.23; H138 11.66 1.95 16.55; C139 7.75 -1.28 17.50; C140 9.07 -1.31 16.76; O141 9.08 -0.35 15.72; H142 6.92 -1.50 16.82; H143 7.58 -0.30 17.93; H144 7.73 -2.03 18.30; H145 9.90 -1.11 17.45; H146 9.24 -2.33 16.36; H147 12.10 2.08 18.04"}, "notes_on_the_results": {"doubts": ["In the adsorbed complex, from which the barrier counts, the gas is bonded to In104 and not to the reacting site. It binds there by 1.30 eV in r²SCAN+rVV10, so much of that value may be its release, and not the reaction's own barrier."]}, "run_times": ["search for the step's paths with the learned potential PET-MAD and D3(BJ) (147 atoms): 8,033 s on 16 vCPUs (AMD EPYC).", "first guesses at the step's saddles with the learned potential PET-MAD and D3(BJ) (147 atoms): 635 s on 16 vCPUs (AMD EPYC).", "searches for saddles and their ends with a learned potential, and not DFT, 3 runs (147 atoms): 42 to 409 s each on one shared H100.", "turning groups about their bonds, with no energies: 2 s on 4 vCPUs (Intel Xeon).", "relaxations with a learned potential, and not DFT, 2 runs (144 to 147 atoms): 23 to 42 s each on one shared H100.", "checks of the proposed structures with the learned potential PET-MAD and D3(BJ), 2 runs (147 atoms): 29 to 329 s each on 8 vCPUs (AMD EPYC).", "r²SCAN+rVV10 relaxation in our DFT code, with the learned potential PET-MAD choosing the steps, 11 runs (138 to 147 atoms): 65 to 226 s each on 16 vCPUs (AMD EPYC, Intel Xeon).", "r²SCAN+rVV10 single point in our DFT code, with a search for lower electronic states, 17 runs (138 to 147 atoms): 74 to 326 s each on 16 vCPUs (AMD EPYC, Intel Xeon, Intel Xeon 6975P-C, Intel Xeon Platinum 8488C).", "r²SCAN+rVV10 relaxation of a molecule in our DFT code, with the learned potential PET-MAD choosing the steps, 2 runs (3 to 9 atoms): 11 to 20 s each on 8 vCPUs (AMD EPYC).", "r²SCAN+rVV10 single point of a molecule in our DFT code, with a search for lower electronic states, 2 runs (3 to 9 atoms): 22 to 34 s each on 8 vCPUs (AMD EPYC, Intel Xeon).", "r²SCAN+rVV10 search for saddles and their ends in our DFT code, with the learned potential PET-MAD choosing the steps (147 atoms): 6,162 s on 16 vCPUs (Intel Xeon).", "search for the lowest product with the learned potential PET-MAD and D3(BJ) (147 atoms): 590 s on 16 vCPUs (AMD EPYC).", "rev-vdW-DF2 single point of a molecule in our DFT code, with a search for lower electronic states, 2 runs (3 to 9 atoms): 15 to 17 s each on 8 vCPUs (AMD EPYC, Intel Xeon).", "RPBE single point of a molecule in our DFT code, with a search for lower electronic states, 2 runs (3 to 9 atoms): 7 to 9 s each on 8 vCPUs (AMD EPYC).", "HSE06-D3(BJ) single point of a molecule in our DFT code, with a search for lower electronic states, 2 runs (3 to 9 atoms): 11 to 23 s each on 8 vCPUs (AMD EPYC).", "ωB97M-V single point of a molecule in our DFT code, with a search for lower electronic states, 2 runs (3 to 9 atoms): 43 to 62 s each on 8 vCPUs (AMD EPYC, Intel Xeon).", "rev-vdW-DF2 single point in our DFT code, with a search for lower electronic states, 2 runs (138 to 147 atoms): 68 to 95 s each on 16 vCPUs (AMD EPYC, Intel Xeon 6975P-C).", "RPBE single point in our DFT code, with a search for lower electronic states, 2 runs (138 to 147 atoms): 53 to 77 s each on 16 vCPUs (AMD EPYC, Intel Xeon 6975P-C).", "HSE06-D3(BJ) single point in our DFT code, with a search for lower electronic states (138 atoms): 20 s on one H200.", "ωB97M-V single point in our DFT code, with a search for lower electronic states (138 atoms): 40 s on one H200.", "rev-vdW-DF2 single points on 5 structures in our DFT code, with a search for lower electronic states (147 atoms): 587 s on 16 vCPUs (Intel Xeon).", "RPBE single points on 5 structures in our DFT code, with a search for lower electronic states (147 atoms): 410 s on 16 vCPUs (Intel Xeon 6975P-C).", "HSE06-D3(BJ) single points on 5 structures in our DFT code, with a search for lower electronic states (147 atoms): 133 s on one H100.", "ωB97M-V single points on 5 structures in our DFT code, with a search for lower electronic states (147 atoms): 233 s on one H100.", "r²SCAN+rVV10 force constants by finite differences in our DFT code, 7 runs (138 to 147 atoms): 2,117 to 3,349 s each on 16 vCPUs (AMD EPYC, Intel Xeon, Intel Xeon 6975P-C, Intel Xeon Platinum 8488C).", "r²SCAN+rVV10 force constants by finite differences in our DFT code, 2 runs (3 to 9 atoms): 59 to 89 s each on 8 vCPUs (AMD EPYC, Intel Xeon).", "HSE06-D3(BJ) single point in our DFT code, with a search for lower electronic states (147 atoms): 24 s on one H100.", "ωB97M-V single point in our DFT code, with a search for lower electronic states (147 atoms): 40 s on one H100."]}